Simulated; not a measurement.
{"property": "capture of carriers at a defect's level", "host": "crystalline InGaZnO₄, with Ga and Zn ordered in rows", "formula": "InGaZnO4", "space_group": "P2/m", "defect": "an interstitial O", "symbol": "O_i", "level": "(-1/-2)", "series": ["Capture at the levels of O_i in crystalline InGaZnO₄, with Ga and Zn ordered in rows", "Capture at the (-1/-2) level of O_i in crystalline InGaZnO₄, with Ga and Zn ordered in rows, alone and with a neighbouring defect", "Capture at the (-1/-2) level of interstitials in crystalline InGaZnO₄, with Ga and Zn ordered in rows", "Capture at the (-1/-2) level of interstitial O, in several hosts"], "method": "Every value is calculated by DFT, and not measured, in our plane-wave PAW DFT code. Each is under its method's name: the screened hybrid HSE06; DD-r²SCAN, which is r²SCAN with a share of 1/ε∞ = 0.247 of unscreened exact exchange; the middle-range hybrid HISS; or plain r²SCAN, whose gap is too narrow. The cell has 168 sites, on r²SCAN's lattice, with one mean-value k-point and smooth cutoffs centred on 510 eV (HSE06 and HISS) and 540 eV (DD-r²SCAN and r²SCAN). Each charge's start came from a search of many sites, shapes and spins in r²SCAN and HSE06, on an earlier build, or from further HSE06 relaxations that bettered it. HSE06 relaxed those starts. To find two states that a downhill path joins, one charge's structure is then given the other charge and relaxed. Each method relaxed both states at those spins, and followed each along the line through the minima, with closed shells kept unpolarised. Lower electronic states were searched for at both minima's structures, and not at the other points. The points take a looser SCF tolerance than the default, which moved a test's energy by under 0.2 meV. Where the carrier leaves its orbital on the defect, the difference of the two curves is extended as a straight line. Levels have Kumagai and Oba's correction (Phys. Rev. B 89, 195205), and count from that method's own band edges. The ions beyond the cell are added, as a second vibration that a point charge displaces, to the relaxation energies, Huang–Rhys factors, light, barriers and cross-sections. Cross-sections follow Alkauskas, Yan and Van de Walle (Phys. Rev. B 90, 075202), on each method's anharmonic curves. All take HSE06's electron–phonon coupling with the bands within 26 meV of the edge, uncorrected for the cell's charge, and a point charge's Sommerfeld factor at HSE06's harmonic mean mass. That analysis is by our own code. There is no spin–orbit coupling, dispersion term, vibrational entropy or narrowing of the gap by vibrations.", "lab_check": {"result": "This kind missed most of the marks that were set before it was compared with measurements. Only its levels passed. The figures are HSE06's, mostly for Si, Ge and GaN, and no gate oxide or silicon nitride was checked.", "levels": "Passed in HSE06 and DD-r²SCAN, and missed in the other two. 55 of 57 were found, and missed by 0.13 eV on average (10% of the gap), and by up to 0.67. DD-r²SCAN's missed by 0.13, HISS's by 0.18 and r²SCAN's by 0.28. Differences within a host missed by 0.14 eV, which is 90% of their mean size, though those over 0.2 eV had the right sign in 93% of pairs. The only three in oxides (Ga₂O₃ and ZnO) were all about 0.4 eV too shallow (34 to 71% of their depth). HSE06's gaps of GaN and AlN are 8% too narrow, and the other hybrids' 5 to 16% too wide. Oxides' gaps may be further off.", "relaxation_energies": "Missed. 20 were too large by 0.17 eV on average (53% of the measured mean), as an offset and not a factor, and the other hybrids' were larger still. In GaN about 0.07 eV of that comes from how the measured ones are defined. Changes within a host were good to 28%, and those over 0.1 eV had the right sign in 96% of pairs. Ten phonon energies were 37% too low, largely as they leave out the ions beyond the cell.", "light": "Missed. All 16 energies were too low, by 0.45 eV on average (17%; DD-r²SCAN's missed by 12% and HISS's by 11%) and by up to 1.3 in ZnO, though changes over 0.2 eV within a host all had the right sign. Ten widths in GaN were within 11% on average, but their order was unreliable.", "cross_sections": "Missed badly. 30 of 44 got a value. The 16 that release under three times their relaxation energy were off by a median factor of 10, and by up to 10⁵. The other 14 were off by a median factor of about 6,000, and by up to 10¹⁰ or more, nearly all too low, as were all 7 at attractive centres.", "barriers": "Missed. The cross-sections' own had a value for only 11, which missed by 0.02 eV on average, or as much as their size. Of the 16 classical barriers on the curves, 8 were under 0.1 eV, and the rest were 0.12 to 2.3 eV. So a high barrier or a small cross-section here doesn't show that the real capture is slow."}, "known_error": "A random sample, of 69 levels of 25 defects, was repeated in HSE06 in a cell about twice as large, at one k-point. In gaps over 2 eV the levels moved by 0.3% of the gap on average, the relaxation energies by 1.5% of their mean and the barriers by 5% of theirs. In narrower gaps those were 1.3%, 7% and 27%, the last mostly in a few cases. Cross-sections typically moved under twofold, but at worst by over 10⁵ (in Ge). By the later, fuller set of those repeats, about one in nine distances between the minima, and one in seven Huang–Rhys factors, moved by 10% or more. Searching 26 crossings in all coordinates changed their barriers by about 20% of their mean, and lowered 5 by over 0.1 eV. In a small cell, VASP's HSE06 repeated 172 sums of the two relaxation energies to 0.3% of their mean in the wider gaps, and to 0.5% in the narrower. In one more it ended in another electronic state, and was 55% higher. A barrier that rests on an extended curve is rough. Searching 61 defects again, with three times the random moves, found a lower state at 7 of their 183 stable charges (4%).", "definitions": "Q is the mass-weighted distance along the straight line from the higher charge's minimum (x = 0) to the lower's (x = 1). A charge's relaxation energy is its energy at the other's structure above its own minimum. Its phonon energy is from the cell's curvature along Q about that minimum, and its Huang–Rhys factor counts the phonons in its relaxation. A barrier on the curves is the least classical energy at which the two states meet, with the carrier at its band's edge. Tunnelling or a crossing off the line can make a real activation energy far lower, and a repulsive centre's field adds to it. Marcus's is (released − λ)²/4λ, for the mean relaxation energy λ, where the two are within twofold. A capture is inverted if it releases more than the final charge's relaxation energy. Light's energies are vertical ones, between the level and that band's edge. They're given where they lie in the gap and both charges keep the carrier on the defect, and don't show that it glows. A width is at half height, for a Gaussian. It takes one vibration along the line for all those in the cell, and so is narrower than they would give wherever soft and stiff ones both take part. A cross-section is for direct capture by many phonons alone, into one final structure, and is the coefficient over √(3kT/m), with the density-of-states mass. It leaves out capture through excited or hydrogen-like states, other vibrations, Auger capture and light, so a real one can be far larger. The carrier is taken to be in its band, though many oxides trap holes by themselves. A host's atom between the sites, with an empty site beside it, has sometimes just swung aside by about 1 Å, with its bonds whole. A small v is a vacancy.", "notes_with_values_in_HSE06_unless_they_name_another_method": ["Some of these results are doubtful; see the notes after them."], "band_gap_eV": {"HSE06": 3.02, "DD-r²SCAN": 4.08, "HISS": 4.04, "r²SCAN": 1.79}, "level_above_valence_band_eV": {"HSE06": 2.26, "DD-r²SCAN": 2.87, "HISS": 2.78, "r²SCAN": 1.41}, "distance_between_the_minima_u½Å": {"HSE06": 4.35, "DD-r²SCAN": 4.44, "HISS": 5.01, "r²SCAN": 4.05}, "longest_move_of_an_atom_Å": {"HSE06": 0.47, "DD-r²SCAN": 0.47, "HISS": 0.58, "r²SCAN": 0.42}, "part_of_each_relaxation_energy_from_ions_beyond_the_cell_eV": 0.26, "states": [{"charge": -1, "net_spin_μB": 1, "structure_in_HSE06": "One O lies between the sites, with 1 Ga at 1.85 Å, 2 Zn at 2.01 to 2.02 Å and 1 O at 2.06 Å. Of the host's other atoms, these have drawn together: In–O from 3.38 to 2.41 Å and O–In from 3.27 to 2.48 Å.", "relaxation_energy_eV": {"HSE06": 1.25, "DD-r²SCAN": 1.37, "HISS": 1.48, "r²SCAN": 0.9}, "phonon_energy_meV": {"HSE06": 25, "DD-r²SCAN": 26, "HISS": 24, "r²SCAN": 23}, "Huang_Rhys_factor": {"HSE06": 43.0, "DD-r²SCAN": 47.0, "HISS": 54.0, "r²SCAN": 31.0}}, {"charge": -2, "net_spin_μB": 0, "structure_in_HSE06": "One O lies between the sites, with 1 Ga at 1.86 Å, 3 Zn at 1.97 to 2.19 Å and 1 O at 2.42 Å. Of the host's other atoms, these have drawn together: In–O from 3.38 to 2.22 Å and O–In from 3.27 to 2.41 Å.", "relaxation_energy_eV": {"HSE06": 1.78, "DD-r²SCAN": 1.89, "HISS": 2.03, "r²SCAN": 1.43}, "phonon_energy_meV": {"HSE06": 28, "DD-r²SCAN": 28, "HISS": 29, "r²SCAN": 27}, "Huang_Rhys_factor": {"HSE06": 57.0, "DD-r²SCAN": 61.0, "HISS": 65.0, "r²SCAN": 47.0}}], "electron_capture": {"reaction": "O_i(-1) + e⁻ → O_i(-2)", "centre": "repulsive", "energy_released_eV": {"HSE06": 0.76, "DD-r²SCAN": 1.21, "HISS": 1.27, "r²SCAN": 0.38}, "barrier_on_the_curves_eV": {"DD-r²SCAN": 0.06, "HISS": 0.07}, "Marcus's_barrier_eV": {"HSE06": 0.09, "DD-r²SCAN": 0.03, "HISS": 0.03, "r²SCAN": 0.13}, "absorbed_light_that_frees_the_carrier_eV": {"HSE06": 2.01, "DD-r²SCAN": 2.59, "HISS": 2.74, "r²SCAN": 1.28}, "direct_multiphonon_cross_section_at_300_K_cm²": {"HSE06": 1.1e-18, "DD-r²SCAN": 2.5e-17, "HISS": 1.9e-17, "r²SCAN": 1.7e-19}, "its_range_among_the_hybrids_in_decades": 1.4, "in_HSE06": {"coupling_eV_per_u½Å": 0.018, "coupling_taken_at": "O_i(-2)", "Sommerfeld_factor_at_300_K": 0.041, "coefficient_at_300_K_cm³_per_s": 2.5e-11, "cross_section_cm²": {"150 K": 2.1e-20, "450 K": 5.4e-18}, "its_activation_energy_near_300_K_eV": 0.12}}, "hole_capture": {"reaction": "O_i(-2) + h⁺ → O_i(-1)", "centre": "attractive", "energy_released_eV": {"HSE06": 2.26, "DD-r²SCAN": 2.87, "HISS": 2.78, "r²SCAN": 1.41}, "barrier_rests_on_an_extended_curve_in": "HISS and r²SCAN", "barrier_on_the_curves_eV": {"HSE06": "not found, as the level stops moving", "DD-r²SCAN": "not found, as the level stops moving"}, "Marcus's_barrier_eV": {"HSE06": 0.09, "DD-r²SCAN": 0.23, "HISS": 0.15, "r²SCAN": 0.01}, "emitted_light_eV": {"HSE06": 1.01, "DD-r²SCAN": 1.5, "HISS": 1.3, "r²SCAN": 0.51}, "its_width_at_0_K_eV": {"HSE06": 0.39, "DD-r²SCAN": 0.41, "HISS": 0.41, "r²SCAN": 0.36}, "doubts_on_the_cross_section": "An attractive centre often captures much faster through its hydrogen-like states.", "direct_multiphonon_cross_section_at_300_K_cm²": {"HISS": 3.9e-20, "r²SCAN": 2.2e-15}, "in_HSE06": {"coupling_eV_per_u½Å": 0.0049, "coupling_taken_at": "O_i(-1)", "Sommerfeld_factor_at_300_K": 35.0}}, "agreement_between_methods": {"the_level_lies": {"in the gap's upper half": "HSE06, DD-r²SCAN, HISS and r²SCAN"}, "the_lower_barrier_on_the_curves_is": {"the electron's": "HISS", "neither, within 0.05 eV or both too high": "r²SCAN"}, "the_electron's_capture_is": {"not inverted": "HSE06, DD-r²SCAN, HISS and r²SCAN"}, "the_hole's_capture_is": {"inverted": "HSE06, DD-r²SCAN, HISS and r²SCAN"}, "range_of_λ_among_the_hybrids_as_percent_of_its_mean": 15}, "atoms_in_HSE06": {"orbital_that_takes_the_carrier": "By Löwdin's projections at x = 0.5 and one k-point, which can make like atoms differ, it has 47% on O1 (mostly p), 32% on O2 (mostly p) and 5% on O7 (mostly p), and 1% on the half of the atoms that is furthest from the defect.", "bonds_and_near_distances_that_change_most_Å_from_-1_to_-2": ["Zn4–O1 2.757 → 2.146", "O1–O2 2.06 → 2.45", "In1–O5 2.414 → 2.225", "Zn2–O1 2.019 → 2.195", "Zn2–O4 2.461 → 2.288", "Zn2–O2 2.226 → 2.061", "Zn4–O3 2.289 → 2.381"], "columns": "atom | place at x = 0, in Å from the defect's middle | move to x = 1, in Å | moments at x = 0 and 1, in μB | Bader charges likewise", "nearest_atoms": ["O1 | 0.00 0.00 0.00 | -0.13 0.33 0.31 | 0.48 0.00 | -1.02 -1.32", "Ga1 | -1.51 -0.20 -1.05 | 0.13 0.00 0.10 | 0.00 0.00 | 2.00 1.98", "Zn1 | 0.13 -1.14 1.65 | -0.03 0.03 -0.02 | 0.00 0.00 | 1.37 1.35", "Zn2 | 1.77 -0.24 -0.94 | -0.12 -0.03 0.12 | 0.00 0.00 | 1.38 1.38", "O2 | 0.02 -1.56 -1.34 | 0.05 0.05 0.05 | 0.41 0.00 | -1.10 -1.35", "O3 | -1.72 1.68 -0.67 | -0.03 0.05 -0.15 | 0.01 0.00 | -1.34 -1.35", "O4 | 2.00 -0.22 1.51 | 0.03 -0.02 -0.07 | 0.00 0.00 | -1.34 -1.34", "O5 | -1.69 -0.30 1.94 | -0.08 -0.08 0.15 | 0.01 0.00 | -1.33 -1.33", "O6 | 1.91 1.73 -0.56 | 0.00 -0.01 -0.01 | 0.00 0.00 | -1.34 -1.34", "Zn3 | 0.11 2.51 -0.91 | -0.02 0.00 0.04 | 0.00 0.00 | 1.37 1.37", "Zn4 | -1.54 1.63 1.61 | 0.11 -0.10 -0.08 | 0.01 0.00 | 1.37 1.38", "O7 | 0.12 -3.37 -2.91 | 0.01 -0.04 -0.01 | 0.05 0.00 | -1.31 -1.33", "In1 | -1.56 -0.29 4.35 | -0.02 -0.01 -0.04 | 0.00 0.00 | 1.99 1.99"]}, "curves_in_HSE06": {"columns": "x | Q in u½Å | the cell's energy in eV above its own minimum, of O_i(-1) | of O_i(-2). Brackets mark a point that the curve leaves out, as one charge's electrons are changing their state there or before it, and a dash one that wasn't obtained.", "points": ["-1.18 | -5.15 | 1.999 | –", "-0.89 | -3.85 | 1.412 | (3.716)", "-0.61 | -2.64 | 0.625 | (3.224)", "-0.33 | -1.44 | 0.173 | (2.504)", "0.00 | 0.00 | 0.000 | 1.516", "0.25 | 1.09 | 0.083 | 0.866", "0.50 | 2.18 | 0.304 | 0.393", "0.75 | 3.26 | 0.619 | 0.102", "1.00 | 4.35 | 0.986 | 0.000", "1.30 | 5.64 | (1.494) | 0.177", "1.53 | 6.66 | (2.090) | 0.658", "1.73 | 7.54 | – | 1.471", "1.91 | 8.33 | – | 2.682"]}, "host_crystal": {"primitive_cell_Å": ["6.6346 0.0248 0.0275", "-1.6479 2.8543 0.0000", "1.6985 0.9806 8.6074"], "supercell_matrix": [[-2, -3, 1], [0, 3, -1], [-1, -3, -1]], "nearest_image_Å": 13.2, "means_over_directions_in_r²SCAN": {"optical_permittivity": 4.05, "static_permittivity": 11.9, "mean_longitudinal_optical_phonon_meV": 70}, "masses_of_one_band_and_valley_in_HSE06": {"electron": {"density_of_states": 0.25, "harmonic_mean": 0.25}, "hole": {"density_of_states": 2.1, "harmonic_mean": 1.7}}}, "notes_on_the_results": {"notes_with_values_in_HSE06_unless_they_name_another_method": ["O_i(-1) is never the lowest charge (a negative U), by at least 0.52 eV: 0 and -2 are equal at 2.80 eV from the valence band's edge.", "In HSE06 and DD-r²SCAN the level stops moving along the line before it reaches the valence band. An excited state, which an extended curve may follow, or other motions could still take it there, so this doesn't show that holes are captured slowly."]}, "run_times": ["HSE06 relaxation and search for lower electronic states in our DFT code (169 atoms): 27 s on one H200.", "HSE06 relaxation and search for lower electronic states in our DFT code, 2 runs (169 atoms): 24 to 35 s each on one H100.", "HSE06 in our DFT code: both charges' relaxations, the points of both curves, and the searches for lower electronic states (169 atoms): 219 s on one H200.", "HSE06 relaxation of the perfect supercell, and band edges in the primitive cell, in our DFT code (168 atoms): 20 s on one H200.", "HSE06 electron–phonon couplings with the band edges in our DFT code (169 atoms): 144 s on one H200.", "DD-r²SCAN in our DFT code: both charges' relaxations, the points of both curves, and the searches for lower electronic states (169 atoms): 267 s on one H200.", "DD-r²SCAN relaxation of the perfect supercell, and band edges in the primitive cell, in our DFT code (168 atoms): 27 s on one H200.", "HISS in our DFT code: both charges' relaxations, the points of both curves, and the searches for lower electronic states (169 atoms): 269 s on one H200.", "HISS relaxation of the perfect supercell, and band edges in the primitive cell, in our DFT code (168 atoms): 41 s on one H200.", "r²SCAN in our DFT code: both charges' relaxations, the points of both curves, and the searches for lower electronic states (169 atoms): 1,260 s on 32 vCPUs (AMD EPYC).", "r²SCAN relaxation of the perfect supercell, and band edges in the primitive cell, in our DFT code (168 atoms): 18 s on 32 vCPUs (AMD EPYC)."]}